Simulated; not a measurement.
{"formula": "P2TeS6", "space_group": "R3", "property": "point defect", "of": {"defect": "F on S's site", "site": ["S", "9b", 0, 0.6828, 0.1427]}, "method": {"name": "HSE06 supercell at one k-point, with the atoms held where r²SCAN+rVV10 left them after a search in PBEsol, and corrected for its size", "program": "VASP 6.6.1, with our DFT code for the band gap and the permittivities, and pydefect 0.10.1 for the correction"}, "notes": ["Charges from +3 to −1 were calculated, in a supercell of 54 atoms whose images lie 11.4 Å apart. There, at one mean-value k-point, away from Γ, VASP relaxed 18 defect structures with PBEsol, and then, with r²SCAN+rVV10, the best at each charge that the defect held. A relaxation stops, often at its first step in the second functional, once it is predicted to gain under 4 meV more in the first or 8 meV in the second, and that gain is counted. One that runs out of steps may have up to 50 meV left. The size correction (after Kumagai and Oba) uses a static permittivity of 6 to 32 by axis. Of two sites it is on the one that is lowest at a charge of +1, by 0.00 eV in PBEsol. Its other charges were started only there, and on another site its levels may differ.", "Only the nearest neighbours are listed, so longer bonds may be left out.", "The remaining notes are on the crystal's structure and ground state.", "The gap in r²SCAN+rVV10 is typically 20 to 30% too narrow, by our tests.", "With spin–orbit coupling a gap in r²SCAN+rVV10 is usually too narrow, so it needn't be nearer the real one than the gap without."], "caution": "Some of these results are doubtful; see the notes after them.", "values": {"host_band_gap_eV": 1.99, "stable_charges": [1, 0, -1], "transition_levels": [{"charges": "+1/0", "above_valence_band_eV": 1.13, "below_conduction_band_eV": 0.86}, {"charges": "0/-1", "above_valence_band_eV": 1.43, "below_conduction_band_eV": 0.57}]}, "structure": {"cell": {"a": 6.141, "c": 19.541}, "sites": [["P", "3a", 0, 0, 0], ["P", "3a", 0, 0, 0.1136], ["Te", "3a", 0, 0, 0.3896], ["S", "9b", 0, 0.6828, 0.1427], ["S", "9b", -0.0084, 0.3126, 0.9712]], "relaxed_in": "r²SCAN+rVV10", "starting_structure": "a guess, made by putting other elements into another crystal's structure, and relaxing or resizing it with learned potentials"}, "ground_state": {"method": "r²SCAN+rVV10", "program": "our DFT code", "energy_above_hull_meV_per_atom": 0, "magnetic_order": "none"}, "notes_on_the_results": {"notes": ["VASP then ran HSE06 on three of the defect's structures and on the perfect cell, with the atoms held. Those are the states that were stable in r²SCAN or might become so, and the hybrid hasn't tested any other charge. The valence-band top is the perfect cell's highest level, moved by r²SCAN's step from its k-point to the true top, and the gap of 2.0 eV is HSE06's by our DFT code. These values leave out spin–orbit coupling, which narrows the ground state's gap by 0.17 eV.", "As the Fermi level rises through the gap, the defect's charge goes from +1 to 0, then −1. (+1/0) lies 1.13 eV above the valence-band top and 0.86 eV below the conduction-band bottom. (0/−1) lies 1.43 eV above the valence-band top and 0.57 eV below the conduction-band bottom.", "Counting from the valence-band top, the study from r²SCAN+rVV10's energies, in the same gap, has (+1/0) at 0.96 eV; (0/−1) at 1.34 eV.", "At a charge of +1, it has 1 P at 1.61 Å, where S had 1 P at 2.03 Å, and lies 0.6 Å off the site. At a charge of 0, with one unpaired electron and 84% of the atoms' spin on one Te and one S, it has 1 P at 1.60 Å, where S had 1 P at 2.03 Å, and lies 0.7 Å off the site. At a charge of −1, it has 1 Te at 1.94 Å, where S had 1 P at 2.03 Å (of which 1 P is now 2.72 Å away), and lies 1.0 Å off the site.", "In the study in r²SCAN, the last electron at a charge of −1 is bound hardly more deeply, if at all, than one that traps itself in the perfect crystal, which gains 0.56 eV with its self-interaction avoided. So it may belong or pass to the host, and that charge may not be stable."], "on_the_method": {"known_error": "Twenty donors' levels were 0.13 eV from measured ones on average, but the eight deeper than 0.1 eV were 0.3 off and the worst 1.2."}}, "run_times": {"this_property": ["Our DFT code, r²SCAN single point, 2 runs (9 atoms): 8 s (4×4×4 k-mesh) and 14 s (200 k-points) on 4 vCPUs (AMD EPYC).", "Our DFT code, r²SCAN single point with band energies, 3 runs (9 atoms, 4×4×4 k-mesh): from 30 s (bands at 30 k-points) to 37 s (bands at 49 k-points) on 4 vCPUs (Intel Xeon), summing to 1.7 min.", "Our DFT code, HSE06 single point with band energies (9 atoms, 4×4×4 k-mesh, bands at 3 k-points): 92 s on 16 vCPUs (AMD EPYC).", "Our DFT code, r²SCAN single point with band energies (9 atoms, 98 k-points, bands at 4 k-points): 6 s on 4 vCPUs (AMD EPYC).", "Our DFT code, r²SCAN DFPT Γ-point phonons, permittivity and Born charges with their ground state (9 atoms, 81 k-points, further k-points of its own for the field's response): 22 s on 16 vCPUs (AMD EPYC).", "pydefect, finite-size charge corrections, 20 runs: 2 to 3 s each on 4 vCPUs (AMD EPYC), summing to 48 s.", "Its runs, timed or not, include those on the perfect crystal, and the semilocal search for the defect's structures."]}}